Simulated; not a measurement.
{"formula": "AmSe2At2", "space_group": "P-1", "property": "relaxed structure and formation energy", "method": {"name": "r²SCAN+rVV10", "program": "dft", "known_error": "On compounds of Pa to Cm in our tests, with or without rVV10, it missed over 50 measured formation enthalpies by 0.07 to 0.08 eV per atom and 147 volumes by 2.2% on average."}, "notes": ["DFT took every step of the relaxation. No distortion of lower symmetry was looked for, except any that an order of spins or orbitals brings, so the crystal may be unstable against one.", "The values with spin–orbit coupling rest on a further run, with no atom moved and the spins started along c. All the others leave it out. With Pa to Cm we haven't tested the coupling's effect on the formation energy against measurement, and it can differ much between functionals and between programs.", "The hull is built from a list of measured and predicted phases of these elements, in the same method. Most of those were relaxed by a learned potential and then loosely by DFT, which in a few left the potential's cell as it was.", "The density takes Am's mass number as 243.", "The states at the Fermi level are averaged over about 0.1 eV.", "A label such as Se1 counts that element's sites, in the structure's order.", "Nearly all the compounds of Am and At from which the hull is built are copies of like elements' compounds, so a missing competing phase is likelier than usual.", "Spin–orbit coupling, left out unless a result names it, is strong in At. In our r²SCAN tests it raised four astatides' formation energies by 0.2 eV per At atom, lowered KAtF₄'s by as much, and narrowed the astatides' gaps by up to 0.9 eV.", "A partly filled 5f shell has several states in r²SCAN, and a calculation can end in one that is up to 0.1 eV per atom above the lowest, with another gap and another ranking of the magnetic orders. In our tests, r²SCAN's volumes for metals with moments on americium ran from 4 to 15% too large. In our tests against measurement, r²SCAN bound trivalent americium too weakly, by about 0.8 eV for each Am atom, and tetravalent by 0.4. So it can make americium divalent where it really isn't.", "The moments on americium are the spins alone, without the orbital moment. In trivalent americium, the usual kind, the orbital moment cancels the spin, so americium may really have no moment.", "DFT can miss strong correlation in the 5f bands of americium, so the real states at the Fermi level may be quite different.", "r²SCAN+rVV10 can give a metal moments that are too large, or that the real one lacks, and can choose the wrong order."], "caution": "Some of these results are doubtful; see the notes after them.", "values": {"formation_energy_eV_per_atom": -0.848, "energy_above_hull_meV_per_atom": 106, "band_gap_eV": 0.0, "states_at_fermi_level_per_eV_per_atom": 0.52, "unenhanced_sommerfeld_coefficient_mJ_per_K2_per_mol_of_atoms": 1.24, "density_g_per_cm3": 7.56, "volume_Å3_per_atom": 36.06, "magnetic_order": "antiferromagnetic", "kind_of_order_is_decided_in_this_method": true, "net_moment_μB_per_formula_unit": 0.0, "formation_energy_with_spin_orbit_eV_per_atom": -0.833, "band_gap_with_spin_orbit_eV": 0.0, "states_at_fermi_level_with_spin_orbit_per_eV_per_atom": 0.69, "dimensions_of_bonding": 2, "is_polar": false, "nearest_neighbours_Å": {"Se–Se": 2.3, "Am–Se": 2.97, "Am–At": 3.23}, "neighbours": {"Am": "4 Se at 2.97 to 3.00 Å and 4 At (2 at 3.23, 1 at 3.25 and 1 at 3.26 Å)", "Se1": "1 Se at 2.30 Å and 2 Am at 2.99 and 3.00 Å", "Se2": "1 Se at 2.30 Å and 2 Am at 2.97 and 2.98 Å", "At1": "2 Am at 3.23 and 3.25 Å (93° apart)", "At2": "2 Am at 3.23 and 3.26 Å (92° apart)"}, "shortest_distances_of_other_pairs_Å": {"Am–Am": 3.94}, "lowest_mixture_of_other_formulas": [{"formula": "AmSe2", "space_group": "P2_1/c", "share_of_atoms": 0.6, "formation_energy_eV_per_atom": -1.591, "structure_is_by_analogy": true}, {"formula": "At", "share_of_atoms": 0.4}], "energy_above_that_mixture_meV_per_atom": 106}, "structure": {"cell": {"a": 7.705, "b": 7.724, "c": 8.126, "alpha": 85.82, "beta": 63.34, "gamma": 58.62}, "sites": [["Am", "2i", 0.1484, 0.1451, -0.0017], ["Se", "2i", 0.1402, 0.9712, 0.6861], ["Se", "2i", 0.2148, 0.746, 0.105], ["At", "2i", 0.3149, 0.4193, 0.7291], ["At", "2i", 0.3167, 0.2171, 0.2761]], "relaxed_in": "r²SCAN+rVV10", "before_relaxation": {"source": "a guess, made by putting other elements into another crystal's structure, with its cell estimated from like compounds, by learned potentials and a fit to DFT's volumes", "space_group": "P-1", "cell": {"a": 7.557, "b": 7.567, "c": 8.417, "alpha": 88.17, "beta": 64.87, "gamma": 60.58}, "sites": [["Am", "2i", 0.1448, 0.1464, 0.0004], ["Se", "2i", 0.1533, 0.9468, 0.711], ["Se", "2i", 0.1966, 0.7692, 0.1045], ["At", "2i", 0.2717, 0.4166, 0.7543], ["At", "2i", 0.3335, 0.1853, 0.2451]]}}, "notes_on_the_results": {"notes": ["Through its 4 Se, Am shares a face with 1 Am. That count leaves out At.", "The strongest bonds, judged by their lengths, form layers, and the shortest contact between those is Se–At at 3.70 Å.", "The formation energy is relative to double hcp Am (antiferromagnetic in r²SCAN+rVV10, unlike the real metal), trigonal Se and solid At₂ (a calculated form, as the solid has never been made).", "Another structure of this formula, one built by analogy with a form of CeSe₂I₂, in space group C2/m, lies 6 meV per atom above the crystal.", "Astatine and americium have no stable isotopes, so this crystal is radioactive.", "Spin–orbit coupling's change in the states at the Fermi level is so large that it may come from a sharp peak in the density of states, and is then unreliable."]}, "run_times": {"relaxation_and_ground_state": ["r²SCAN+rVV10 single point, 20 runs (spin-polarised): from 32 s (10 atoms, 96 k-points, light settings) to 3.8 min (40 atoms, 3×3×3 k-mesh, light settings) on 16 vCPUs, summing to 32 min.", "r²SCAN+rVV10 relaxation, unconverged (10 atoms, 5×5×5 k-mesh, spin-polarised, 30 steps): 34 min on 16 vCPUs (Intel Xeon).", "r²SCAN+rVV10 relaxation, 4 runs (spin-polarised): from 1.7 min (10 atoms, 5×5×5 k-mesh, 3 steps) to 23 min (20 atoms, 140 k-points, 7 steps) on 16 vCPUs, summing to 37 min.", "r²SCAN+rVV10 single point with band energies (20 atoms, 140 k-points, bands at 226 k-points, spin-polarised): 14 min on 16 vCPUs (Intel Xeon).", "r²SCAN+rVV10 single point with density of states (20 atoms, 32 k-points, 256-point k-mesh for the density of states, spin-polarised): 7.7 min on 16 vCPUs (Intel Xeon).", "r²SCAN+rVV10+SOC single point with density of states (20 atoms, 32 k-points, 256-point k-mesh for the density of states): 82 min on 16 vCPUs (Intel Xeon).", "Together these used 55 vCPU-hours."]}}